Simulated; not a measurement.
{"formula": "Cs2CuAuCl6", "space_group": "I4/mmm", "property": "refractive index and optical absorption", "method": {"name": "r²SCAN+rVV10 by independent particles, moved to HSE06's gap, without excitons, local fields, phonons or spin–orbit coupling", "program": "dft"}, "notes": ["If this gap lies between the filled and the empty d levels of Au and Cu, HSE06 may overstate it, since in pyrite it sets such levels over 1 eV farther apart than GW does (Zhang and Jiang, 2021, Front. Chem. 9, 747972). The onsets would then be too high, and the index too low.", "Coordinates of k are in the reciprocal axes of the conventional cell.", "The remaining notes are on the crystal's structure and ground state.", "r²SCAN+rVV10 puts Cu's and Ag's filled d levels too high, so such a compound's gap is typically 1 to 2 eV too narrow, and can close."], "caution": "Some of these results are doubtful; see the notes after them.", "values": {"refractive_index_at_long_wavelengths": 3.13, "electronic_permittivity": 10.5, "refractive_index_at_589_nm": 1.3, "refractive_index_at_589_nm_by_polarisation": {"across c": 0.95, "along c": 2.01}, "birefringence_at_long_wavelengths": 1.799, "birefringence_at_589_nm": 1.069, "abbe_number": null, "onset_of_direct_absorption_at_1_per_μm_eV": 0.88, "onset_above_band_gap_eV": 0.04, "onset_of_direct_absorption_at_10_per_μm_eV": 0.92, "direct_absorption_at_589_nm_per_μm": 35, "efficiency_of_an_ideal_solar_cell_0.5_μm_thick_by_direct_absorption_percent": 26.3}, "structure": {"cell": {"a": 7.111, "c": 10.666}, "sites": [["Cs", "4d", 0, 0.5, 0.25], ["Cu", "2a", 0, 0, 0], ["Au", "2b", 0, 0, 0.5], ["Cl", "4e", 0, 0, 0.2037], ["Cl", "8h", 0.2654, 0.2654, 0]], "relaxed_in": "r²SCAN+rVV10", "starting_structure": "a calculated one from the Open Quantum Materials Database"}, "ground_state": {"method": "r²SCAN+rVV10", "program": "dft", "energy_above_hull_meV_per_atom": 0, "magnetic_order": "none"}, "notes_on_the_results": {"notes": ["The shift to HSE06's gap, of 0.46 eV, is probably set by d or f levels. It would then be false for the other transitions, and this spectrum far from the real one.", "Every transition is moved up by 0.46 eV, which makes the least direct gap 0.88 eV, as in HSE06. The band gap in HSE06 is 0.83 eV, and without phonons nothing is absorbed between the two.", "The transition across r²SCAN+rVV10's least direct gap, at a point near k = (0.46, 0, 0), is allowed: its Kane energy 2|p|²/m is 1.68 eV, as a mean over polarisations (2.5 across c and 0.00 along c).", "Some polarisation reaches 1 per μm at 0.88 eV, and at 1.43 eV all of them do, a spread of 0.55 eV. By axis, it is first reached at 0.88 eV across c and 1.43 eV along c.", "Up to 8 eV, the mean ε₂, smoothed by 0.1 eV, has peaks of 15 at 1.1 eV, 14 at 1.5 eV, 1.8 at 3.4 eV and 2.4 at 5.4 eV.", "Light of 589 nm lies above the direct gap, so the index there is the real part of a complex one, which we haven't tested and which can change fast with the wavelength. The mean index doesn't rise from 656 nm to 486, where it is 1.61 and 1.06, so it has no Abbe number.", "The mean indices, the absorption, its onsets and the efficiency are from n and k averaged over the three principal polarisations, whose permittivities are the eigenvalues of the complex tensor. The electronic permittivity is the mean of those eigenvalues in the static limit, and so needn't be the mean index squared. At 589 nm the three polarisations have indices of 0.95, 0.95 and 2.01, and coefficients 4πk/λ of 51, 51 and 2.2 per μm. Where the polarisations differ much, a real film or powder can be far from their mean, depending on its grains' size and orientation. For the first and second polarisations, ε₁ is negative, and a flat face would reflect 60% of the light, so the coefficient says how fast light dies away inside the crystal, and not how much of a beam is absorbed. Strong transitions at lower photon energies push at least one polarisation's ε₁ near or below zero there. Local fields and those transitions' lifetimes would move and weaken that resonance, so the values at this wavelength are only rough.", "Sunlight (AM1.5G) offers 52.7 mA/cm² above the band gap of 0.83 eV, of which a film 500 nm thick on a mirror, with no reflection at its front, absorbs 52.1. With only the radiative loss of a perfect absorber with that gap, a film's efficiency would be 26.3%. That is as uncertain as the absorption near the edge.", "The shift exceeds the gap that it corrects, so the strength of the absorption near the edge is uncertain. If p, d or f levels of Au form a band edge, spin–orbit coupling mixes them, which can shrink the spread between polarisations.", "Spin–orbit coupling, which is left out, widens the least direct gap by 0.05 eV, and may move the onsets by as much.", "The onsets share the error of HSE06's gap. In our one test on a compound with trivalent Cu, Ag or Au, the mixed-valent AgO, HSE06's gap was a few tenths of an eV narrower than the measured one. But that measurement is probably of its wider, direct gap, so the test may show no error. HSE06 often overstates other metals' gaps between d levels."], "on_the_method": {"known_error": "In our test on pyrite, in which so large a shift was set by d levels, this method put the edge of absorption over 1 eV too high."}}, "run_times": {"this_property": ["HSE06 single point with band energies (10 atoms, 75 k-points, bands at 3 k-points): 16 s on 16 vCPUs (AMD EPYC).", "HSE06 single point (10 atoms, 75 k-points): 24 s on 16 vCPUs (Intel Xeon).", "r²SCAN+rVV10 single point with independent-particle optics (10 atoms, 5×5×5 k-mesh, 98 bands, k·p interpolation between the k-points): 36 s on 4 vCPUs (Intel Xeon).", "r²SCAN+rVV10 single point with independent-particle optics (10 atoms, 5×5×5 k-mesh, 1 k-point for the optics, 14 empty bands): 30 s on 4 vCPUs (Intel Xeon).", "Together these used 15 vCPU-minutes."]}}